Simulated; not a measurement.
{"formula": "SrLaCo2Si2", "space_group": "P4mm", "property": "electric field gradients and quadrupole couplings", "method": {"name": "r²SCAN", "program": "dft", "known_error": "In our tests on 74 crystals, 83 quadrupole couplings of various elements lay typically 10% from the measured ones, and within 25% four times in five, though small ones can be far off."}, "notes": ["The gradients are for atoms at rest. Vzz is the tensor's principal value of largest size. A coupling is the size of eQVzz/h, for the isotope's tabulated quadrupole moment Q (Stone, IAEA, INDC(NDS)-0833, 2021). A site's number counts its element's sites in the structure's order.", "The remaining notes are on the crystal's structure and ground state.", "r²SCAN puts the magnetic metals Cr, Fe and Co too low in energy beside many of their compounds, so one that has been made can seem unstable, most of all where that element is among its competing phases."], "caution": "Some of these results are doubtful; see the notes after them.", "values": {"sites": {"Sr": {"Vzz_1e21_V_per_m2": -4.49, "asymmetry": 0.0, "isotope": "87Sr", "quadrupole_coupling_size_MHz": 33.1, "highest_NQR_line_MHz": 5.52}, "La": {"Vzz_1e21_V_per_m2": -8.06, "asymmetry": 0.0, "isotope": "139La", "quadrupole_coupling_size_MHz": 40.1, "highest_NQR_line_MHz": 8.6}, "Co": {"Vzz_1e21_V_per_m2": -3.68, "asymmetry": 0.05, "Vzz_axis": "along c", "isotope": "59Co", "quadrupole_coupling_size_MHz": 37.3, "highest_NQR_line_MHz": 8.0}, "Si1": {"Vzz_1e21_V_per_m2": 0.86, "asymmetry": 0.0}, "Si2": {"Vzz_1e21_V_per_m2": 1.65, "asymmetry": 0.0}}}, "structure": {"cell": {"a": 3.881, "c": 8.866}, "sites": [["Sr", "1a", 0, 0, 0], ["La", "1b", 0.5, 0.5, 0.4082], ["Co", "2c", 0.5, 0, 0.6925], ["Si", "1a", 0, 0, 0.5634], ["Si", "1b", 0.5, 0.5, 0.822]], "relaxed_in": "r²SCAN", "starting_structure": "a calculated one from the Open Quantum Materials Database"}, "ground_state": {"method": "r²SCAN", "program": "dft", "energy_above_hull_meV_per_atom": 43, "magnetic_order": "none"}, "notes_on_the_results": {"notes": ["By Löwdin's projections, Co's d orbitals hold 7.99 electrons, and dxy + dx²−y² − (dxz + dyz)/2 − dz² is −0.17, with z along the axis of Vzz. These counts move charge from anions to cations, so they compare only between sites with like neighbours, and to about 0.03 electron. A positive imbalance makes Vzz more positive, but uneven p orbitals, which aren't counted, often outweigh it.", "At Sr, La, Si1 and Si2, a coarser mesh of k-points may change the gradient by up to a quarter, or by 0.04 × 10²¹ V/m² where it is small.", "The remaining notes are on the crystal's structure and ground state.", "The crystal's relaxation moved far from the starting structure."]}, "run_times": {"this_property": ["r²SCAN single point with electric field gradients (6 atoms, 2,904 k-points): 17 s on 16 vCPUs (AMD EPYC).", "r²SCAN single point with electric field gradients (6 atoms, 1,280 k-points): 41 s on 4 vCPUs (Intel Xeon).", "r²SCAN single point (6 atoms, 648 k-points): 33 s on 4 vCPUs (Intel Xeon).", "Together these used 9.5 vCPU-minutes."]}}